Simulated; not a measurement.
{"formula": "ZnBeGe2N4", "space_group": "I-4", "property": "Seebeck coefficient against doping and temperature", "of": {"carriers": "electrons"}, "method": {"name": "Boltzmann equation at a constant relaxation time, on HSE06's bands with spin–orbit coupling, as our own script fitted them to its levels and r²SCAN's", "program": "The DFT code and BoltzTraP2 26.3.1"}, "notes": ["BoltzTraP2 interpolated the bands from 315 k-points that symmetry leaves distinct, and misses further points near the edges by about 2 meV.", "Each mass is that of one parabolic band with as many electrons and the same conductivity or Seebeck coefficient.", "The values without an axis are for grains of all orientations side by side.", "While one sign of carrier conducts, the coefficient depends on how the relaxation time changes with energy, and not on its length. The second set of values has scattering in proportion to the density of states, which in doped crystals missed measurements by more, nearly always falling short, and sometimes had the wrong sign.", "The highest power factor is sought among the dopings of 10¹⁷ to 10²¹ per cm³ that give the coefficient the carriers' own sign, and leave the Fermi level within 0.5 eV of the gap.", "Doping only moves the Fermi level in the static crystal's bands, which is crude at 10²¹ per cm³. Phonon drag and polarons are left out, and whether the crystal can be so doped or so heated isn't calculated.", "The remaining notes are on the crystal's structure and ground state.", "The gap in r²SCAN is typically 20 to 30% too narrow, by our tests."], "caution": "Some of these results are doubtful; see the notes after them.", "values": {"net_doping_per_cm3": [1e+18, 1e+19, 1e+20, 1e+21], "seebeck_coefficient_microvolt_per_K": {"300 K": [-328, -147, -40, null], "600 K": [-418, -227, -78, null], "900 K": [-473, -278, -112, null]}, "seebeck_coefficient_with_scattering_by_density_of_states_microvolt_per_K": {"300 K": [-279, -109, -21, null], "600 K": [-367, -180, -45, null], "900 K": [-419, -226, -68, null]}, "seebeck_coefficient_by_axis_microvolt_per_K": {"a": {"300 K": [-328, -147, -40, null], "600 K": [-418, -227, -78, null], "900 K": [-472, -278, -112, null]}, "c": {"300 K": [-328, -148, -40, null], "600 K": [-419, -227, -79, null], "900 K": [-474, -279, -113, null]}}, "conductivity_over_relaxation_time_1e18_per_ohm_m_s": {"300 K": [0.1, 0.98, 8.7, null], "600 K": [0.096, 0.95, 8.6, null], "900 K": [0.092, 0.91, 8.4, null]}, "conductivity_over_relaxation_time_by_axis_1e18_per_ohm_m_s": {"a": {"300 K": [0.1, 1.0, 8.8, null], "600 K": [0.097, 0.96, 8.7, null], "900 K": [0.093, 0.92, 8.5, null]}, "c": {"300 K": [0.097, 0.95, 8.5, null], "600 K": [0.093, 0.92, 8.4, null], "900 K": [0.089, 0.88, 8.2, null]}}, "fermi_level_above_the_conduction_band_bottom_eV": {"300 K": [-0.03, 0.05, 0.26, null], "600 K": [-0.12, 0.01, 0.25, null], "900 K": [-0.23, -0.04, 0.24, null]}, "conductivity_mass_in_electron_masses": {"300 K": [0.28, 0.29, 0.32, null], "600 K": [0.29, 0.3, 0.33, null], "900 K": [0.31, 0.31, 0.34, null]}, "seebeck_mass_in_electron_masses": {"300 K": [0.27, 0.28, 0.29, null], "600 K": [0.28, 0.28, 0.29, null], "900 K": [0.28, 0.29, 0.3, null]}, "highest_power_factor_over_relaxation_time_1e10_W_per_m_K2_s": {"300 K": 2.1, "600 K": 5.9, "900 K": 11}, "doping_at_that_power_factor_per_cm3": {"300 K": 1e+19, "600 K": 4e+19, "900 K": 7e+19}, "seebeck_coefficient_at_that_power_factor_microvolt_per_K": {"300 K": -130, "600 K": -135, "900 K": -135}, "gap_of_these_bands_eV": 3.82}, "structure": {"cell": {"a": 4.352, "c": 8.648}, "sites": [["Zn", "2a", 0, 0, 0], ["Be", "2c", 0, 0.5, 0.25], ["Ge", "2b", 0, 0, 0.5], ["Ge", "2d", 0, 0.5, 0.75], ["N", "8g", 0.2286, 0.2429, 0.3658]], "relaxed_in": "r²SCAN", "starting_structure": "a calculated one from the Open Quantum Materials Database"}, "ground_state": {"method": "r²SCAN", "program": "dft", "energy_above_hull_meV_per_atom": 38, "magnetic_order": "none"}, "notes_on_the_results": {"notes": ["The bands are r²SCAN's, corrected by a fit to HSE06's own levels at 60 k-points. Near the edges the fit misses a point that is left out of it by about 2 meV, on average.", "The bands have a gap of 3.82 eV, against a gap of 2.91 eV in r²SCAN with spin–orbit coupling.", "Within 0.3 eV of their bottom, the conduction bands have minima at Γ (one valley).", "A null Seebeck coefficient at one doping is where the Fermi level would lie over 0.5 eV beyond the gap, which wasn't calculated."], "on_the_method": {"known_error": "In our only tests with gaps over 1 eV in r²SCAN, on three oxides and TiCoSb, whose gaps reach 2.2 eV, it fell short of all 14 measured coefficients, typically by a third."}}, "run_times": {"this_property": ["r²SCAN+SOC single point with band energies, 3 runs (8 atoms, 128 k-points): from 12 s (bands at 67 k-points) to 19 s (bands at 165 k-points) on 16 vCPUs (AMD EPYC), summing to 48 s.", "r²SCAN+SOC single point with band energies, 3 runs (8 atoms, 128 k-points): from 12 s (bands at 9 k-points) to 14 s (bands at 14 k-points) on 4 vCPUs (AMD EPYC), summing to 39 s.", "Gaussian-process model of a hybrid's correction to the bands, 3 runs: 1 to 3 s each on 4 vCPUs, summing to 7 s.", "HSE06+SOC single point with band energies, 2 runs (8 atoms, 75 k-points, light settings): 72 s (bands at 20 k-points) and 90 s (bands at 26 k-points) on 16 vCPUs (AMD EPYC).", "BoltzTraP2, band interpolation and Boltzmann transport (8 atoms, 10 bands, 315 irreducible k-points): 14 s on 4 vCPUs (Intel Xeon).", "BoltzTraP2, band interpolation and search for valleys (8 atoms, 10 bands, 315 irreducible k-points): 4 s on 4 vCPUs (Intel Xeon).", "Together these used 60 vCPU-minutes."]}}